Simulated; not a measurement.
{"material": "Al₀.₈₁₂₅Ga₀.₁₈₇₅N/In₀.₀₆₂₅Ga₀.₉₃₇₅N on GaN(0001)", "family": "junctions of wurtzite nitrides and oxides", "design": {"substrate": "GaN", "face": "0001", "first": "Al0.8125Ga0.1875N", "second": "In0.0625Ga0.9375N"}, "junction": "Al₀.₈₁₂₅Ga₀.₁₈₇₅N/In₀.₀₆₂₅Ga₀.₉₃₇₅N on GaN(0001)", "substrate": "GaN", "face": "0001", "method": "VASP. Each layer is strained to the substrate's lattice and relaxed in r²SCAN+rVV10. Its band edges are HSE06's, plus the shift that spin–orbit coupling gives the valence edge in r²SCAN. A superlattice of the two, relaxed in r²SCAN, lines them up. An alloy's conduction edge is the centre of its lowest unfolded valley.", "check_against_measurements": {"summary": "Against ten measured wurtzite junctions, all with GaN or ZnO as one side, changes in the barrier for holes were worse than predicting none. That comes from ScAlN on GaN, which missed a second-hand value (Jin et al., 2020, as quoted by Lonergan et al., 2026) by 0.79 eV. Our DFT code gives the same barrier within 0.01, and the cause is unchecked. Scandium was left out of these rules after that was seen. The other nine missed by 0.07 on average, where their measured barriers average only 0.11 and none is over 0.25, so they miss the bar too. Of four barriers for electrons, two came out at about half the measured value, and one at over twice it. Larger barriers are unchecked, and the gaps weren't scored.", "properties": {"barrier for electrons": {"bar": "missed, with only four measured junctions against the six needed, which were 0.18 eV off on barriers that average 0.33", "least_change_taken_as_resolved": "0.35 eV"}, "barrier for holes": {"bar": "missed, with an error in a change of 0.25 eV, or 0.09 without one junction with scandium, where predicting no change has 0.17 and the bar is half of that", "least_change_taken_as_resolved": "0.35 eV"}}, "failed": {"barrier for holes, counting one junction with scandium, which was then left out of the family": "an error in a change of 0.25 eV, against a bar of 0.09 and 0.17 for predicting no change"}}, "limits": "The atoms are at rest and the interfaces abrupt. Each layer is taken as coherent and uniform, whether or not it could be grown so. This method's gaps are mostly too small, by up to about 0.3 eV in cubic III–V compounds, 0.5 in cubic II–VI ones and 0.9 in ZnO, so it can close a narrow gap that is really open. On this polar face the layers' polarisation gives them fields. The barriers are the steps at the interfaces, without those. An alloy's small cell can split its top valence bands without any strain, which lifts its valence edge. The small cell also mixes the valleys, so the conduction edge can lie 0.3 eV above the cell's lowest level, and is then uncertain by about 0.1. The line-up is the mean over two cuts of the alloy's cell, of which the first is shown.", "definition": "A barrier is the step in energy that a carrier meets in passing from the first layer into the second, as the mean of the superlattice's two interfaces. For electrons it is the second layer's conduction edge less the first's, and for holes the first layer's valence edge less the second's.", "barriers_eV": {"HSE06": {"electrons": -1.199, "holes": -0.506}, "HSE06 with spin–orbit coupling": {"electrons": -1.199, "holes": -0.508}}, "alignment_as_calculated": "of type I, with both carriers in the second layer", "fields_along_0001_in_the_superlattices_layers_MV_per_cm": [5.3, -4.8], "first_layer": {"material": "Al0.8125Ga0.1875N", "cell": "one special quasirandom structure of 32 atoms", "unstrained_a_by_Vegards_law_A": 3.117, "mean_strain_in_plane_percent": 2.09, "strain_along_growth_axis_percent": -1.05, "mean_tensile_stress_in_plane_GPa": 9.5, "mean_bond_lengths_A": {"Al–N": 1.911, "Ga–N": 1.961}, "band_gap_eV": {"HSE06": 4.669, "HSE06 with spin–orbit coupling": 4.669}, "HSE06_valleys_above_conduction_edge_eV": {"Γ": [0.0], "U": [1.28, 1.28, 1.28], "K": [1.68], "M": [1.86, 1.84, 1.84]}, "r2SCAN_splitting_of_top_two_valence_bands_by_strain_and_the_cells_low_symmetry_eV": 0.311, "structure_before_relaxing": {"cell_A": [[6.364, 0.0, 0.0], [-3.182, 5.511, 0.0], [0.0, 0.0, 9.897]], "symbols": ["Al", "N", "Al", "N", "Al", "N", "Al", "N", "Al", "N", "Al", "N", "Al", "N", "Ga", "N", "Ga", "N", "Al", "N", "Al", "N", "Al", "N", "Ga", "N", "Al", "N", "Al", "N", "Al", "N"], "positions_A": [[0.0, 1.837, 1.237], [0.0, 1.837, 3.093], [1.591, 0.919, 3.711], [1.591, 0.919, 0.619], [0.0, 1.837, 6.185], [0.0, 1.837, 8.041], [1.591, 0.919, 8.66], [1.591, 0.919, 5.567], [-1.591, 4.593, 1.237], [-1.591, 4.593, 3.093], [0.0, 3.674, 3.711], [0.0, 3.674, 0.619], [-1.591, 4.593, 6.185], [-1.591, 4.593, 8.041], [0.0, 3.674, 8.66], [0.0, 3.674, 5.567], [3.182, 1.837, 1.237], [3.182, 1.837, 3.093], [4.773, 0.919, 3.711], [4.773, 0.919, 0.619], [3.182, 1.837, 6.185], [3.182, 1.837, 8.041], [4.773, 0.919, 8.66], [4.773, 0.919, 5.567], [1.591, 4.593, 1.237], [1.591, 4.593, 3.093], [3.182, 3.674, 3.711], [3.182, 3.674, 0.619], [1.591, 4.593, 6.185], [1.591, 4.593, 8.041], [3.182, 3.674, 8.66], [3.182, 3.674, 5.567]]}, "structure_after_relaxing": {"cell_A": [[6.364, 0.0, 0.0], [-3.182, 5.511, 0.0], [0.0, 0.0, 9.915]], "symbols": ["Al", "N", "Al", "N", "Al", "N", "Al", "N", "Al", "N", "Al", "N", "Al", "N", "Ga", "N", "Ga", "N", "Al", "N", "Al", "N", "Al", "N", "Ga", "N", "Al", "N", "Al", "N", "Al", "N"], "positions_A": [[0.001, 1.831, 1.225], [-0.001, 1.833, 3.133], [1.588, 0.917, 3.703], [1.556, 0.898, 0.632], [0.002, 1.836, 6.159], [0.003, 1.798, 8.053], [1.588, 0.917, 8.637], [1.591, 0.918, 5.602], [-1.595, 4.597, 1.225], [-1.595, 4.594, 3.133], [-0.005, 3.671, 3.698], [-0.034, 3.655, 0.688], [-1.592, 4.595, 6.159], [-1.624, 4.615, 8.053], [-0.003, 3.673, 8.639], [-0.003, 3.672, 5.603], [3.183, 1.838, 1.214], [3.183, 1.838, 3.181], [4.776, 0.922, 3.715], [4.809, 0.94, 0.608], [3.18, 1.836, 6.167], [3.178, 1.835, 8.076], [4.775, 0.92, 8.623], [4.773, 0.922, 5.612], [1.598, 4.597, 1.225], [1.594, 4.595, 3.19], [3.187, 3.675, 3.715], [3.218, 3.695, 0.608], [1.591, 4.593, 6.155], [1.622, 4.611, 8.055], [3.184, 3.675, 8.623], [3.185, 3.672, 5.612]]}}, "second_layer": {"material": "In0.0625Ga0.9375N", "cell": "one special quasirandom structure of 32 atoms", "unstrained_a_by_Vegards_law_A": 3.204, "mean_strain_in_plane_percent": -0.69, "strain_along_growth_axis_percent": 0.42, "mean_tensile_stress_in_plane_GPa": -3.1, "mean_bond_lengths_A": {"Ga–N": 1.945, "In–N": 2.089}, "band_gap_eV": {"HSE06": 2.964, "HSE06 with spin–orbit coupling": 2.962}, "HSE06_valleys_above_conduction_edge_eV": {"Γ": [0.0], "U": [2.26, 2.26, 2.26], "K": [3.16], "M": [3.35, 3.35, 3.35]}, "r2SCAN_splitting_of_top_two_valence_bands_by_strain_and_the_cells_low_symmetry_eV": 0.008, "structure_before_relaxing": {"cell_A": [[6.364, 0.0, 0.0], [-3.182, 5.511, 0.0], [0.0, 0.0, 10.471]], "symbols": ["In", "N", "Ga", "N", "Ga", "N", "Ga", "N", "Ga", "N", "Ga", "N", "Ga", "N", "Ga", "N", "Ga", "N", "Ga", "N", "Ga", "N", "Ga", "N", "Ga", "N", "Ga", "N", "Ga", "N", "Ga", "N"], "positions_A": [[0.0, 1.837, 1.309], [0.0, 1.837, 3.272], [1.591, 0.919, 3.927], [1.591, 0.919, 0.654], [0.0, 1.837, 6.544], [0.0, 1.837, 8.508], [1.591, 0.919, 9.162], [1.591, 0.919, 5.89], [-1.591, 4.593, 1.309], [-1.591, 4.593, 3.272], [0.0, 3.674, 3.927], [0.0, 3.674, 0.654], [-1.591, 4.593, 6.544], [-1.591, 4.593, 8.508], [0.0, 3.674, 9.162], [0.0, 3.674, 5.89], [3.182, 1.837, 1.309], [3.182, 1.837, 3.272], [4.773, 0.919, 3.927], [4.773, 0.919, 0.654], [3.182, 1.837, 6.544], [3.182, 1.837, 8.508], [4.773, 0.919, 9.162], [4.773, 0.919, 5.89], [1.591, 4.593, 1.309], [1.591, 4.593, 3.272], [3.182, 3.674, 3.927], [3.182, 3.674, 0.654], [1.591, 4.593, 6.544], [1.591, 4.593, 8.508], [3.182, 3.674, 9.162], [3.182, 3.674, 5.89]]}, "structure_after_relaxing": {"cell_A": [[6.364, 0.0, 0.0], [-3.182, 5.511, 0.0], [0.0, 0.0, 10.472]], "symbols": ["In", "N", "Ga", "N", "Ga", "N", "Ga", "N", "Ga", "N", "Ga", "N", "Ga", "N", "Ga", "N", "Ga", "N", "Ga", "N", "Ga", "N", "Ga", "N", "Ga", "N", "Ga", "N", "Ga", "N", "Ga", "N"], "positions_A": [[0.0, 1.837, 1.336], [-0.0, 1.837, 3.447], [1.608, 0.909, 3.969], [1.684, 0.865, 0.591], [0.0, 1.837, 6.544], [0.0, 1.837, 8.511], [1.604, 0.911, 9.129], [1.599, 0.914, 5.917], [-1.582, 4.598, 1.297], [-1.587, 4.595, 3.269], [-0.0, 3.694, 3.969], [0.0, 3.781, 0.591], [-1.599, 4.588, 6.548], [-1.602, 4.587, 8.492], [-0.0, 3.69, 9.129], [0.0, 3.684, 5.917], [3.182, 1.827, 1.297], [3.182, 1.832, 3.269], [4.756, 0.909, 3.969], [4.68, 0.865, 0.591], [3.182, 1.846, 6.548], [3.182, 1.85, 8.492], [4.76, 0.911, 9.129], [4.765, 0.914, 5.917], [1.582, 4.598, 1.297], [1.587, 4.595, 3.269], [3.182, 3.674, 3.913], [3.182, 3.674, 0.661], [1.599, 4.588, 6.548], [1.602, 4.587, 8.492], [3.182, 3.674, 9.166], [3.182, 3.674, 5.872]]}}, "superlattice_before_relaxing": {"cell_A": [[6.364, 0.0, 0.0], [-3.182, 5.511, 0.0], [0.0, 0.0, 30.58]], "symbols": ["Al", "N", "Al", "N", "Al", "N", "Al", "N", "Al", "N", "Al", "N", "Al", "N", "Ga", "N", "Ga", "N", "Al", "N", "Al", "N", "Al", "N", "Ga", "N", "Al", "N", "Al", "N", "Al", "N", "Al", "N", "Al", "N", "Al", "N", "Al", "N", "Ga", "N", "Al", "N", "Ga", "N", "Al", "N", "In", "N", "Ga", "N", "Ga", "N", "Ga", "N", "Ga", "N", "Ga", "N", "Ga", "N", "Ga", "N", "Ga", "N", "Ga", "N", "Ga", "N", "Ga", "N", "Ga", "N", "Ga", "N", "Ga", "N", "Ga", "N", "In", "N", "Ga", "N", "Ga", "N", "Ga", "N", "Ga", "N", "Ga", "N", "Ga", "N", "Ga", "N"], "positions_A": [[0.001, 1.831, 1.225], [-0.001, 1.833, 3.133], [1.588, 0.917, 3.703], [1.556, 0.898, 0.632], [0.002, 1.836, 6.159], [0.003, 1.798, 8.053], [1.588, 0.917, 8.637], [1.591, 0.918, 5.602], [-1.595, 4.597, 1.225], [-1.595, 4.594, 3.133], [-0.005, 3.671, 3.698], [-0.034, 3.655, 0.688], [-1.592, 4.595, 6.159], [-1.624, 4.615, 8.053], [-0.003, 3.673, 8.639], [-0.003, 3.672, 5.603], [3.183, 1.838, 1.214], [3.183, 1.838, 3.181], [4.776, 0.922, 3.715], [4.809, 0.94, 0.608], [3.18, 1.836, 6.167], [3.178, 1.835, 8.076], [4.775, 0.92, 8.623], [4.773, 0.922, 5.612], [1.598, 4.597, 1.225], [1.594, 4.595, 3.19], [3.187, 3.675, 3.715], [3.218, 3.695, 0.608], [1.591, 4.593, 6.155], [1.622, 4.611, 8.055], [3.184, 3.675, 8.623], [3.185, 3.672, 5.612], [0.001, 1.831, 11.139], [-0.001, 1.833, 13.048], [1.588, 0.917, 13.618], [1.556, 0.898, 10.546], [-1.595, 4.597, 11.139], [-1.595, 4.594, 13.048], [-0.005, 3.671, 13.612], [-0.034, 3.655, 10.603], [3.183, 1.838, 11.128], [3.183, 1.838, 13.095], [4.776, 0.922, 13.629], [4.809, 0.94, 10.523], [1.598, 4.597, 11.14], [1.594, 4.595, 13.105], [3.187, 3.675, 13.629], [3.218, 3.695, 10.523], [0.0, 1.837, 16.207], [0.0, 1.837, 18.319], [1.608, 0.909, 18.841], [1.684, 0.865, 15.462], [0.0, 1.837, 21.415], [0.0, 1.837, 23.383], [1.604, 0.911, 24.0], [1.599, 0.914, 20.788], [-1.582, 4.598, 16.169], [-1.587, 4.595, 18.141], [-0.0, 3.694, 18.841], [0.0, 3.781, 15.462], [-1.599, 4.588, 21.42], [-1.602, 4.587, 23.364], [-0.0, 3.69, 24.0], [0.0, 3.684, 20.788], [3.182, 1.827, 16.169], [3.182, 1.832, 18.141], [4.756, 0.909, 18.841], [4.68, 0.865, 15.462], [3.182, 1.846, 21.42], [3.182, 1.85, 23.364], [4.76, 0.911, 24.0], [4.765, 0.914, 20.788], [1.582, 4.598, 16.169], [1.587, 4.595, 18.141], [3.182, 3.674, 18.785], [3.182, 3.674, 15.533], [1.599, 4.588, 21.42], [1.602, 4.587, 23.364], [3.182, 3.674, 24.038], [3.182, 3.674, 20.744], [0.0, 1.837, 26.68], [0.0, 1.837, 28.791], [1.608, 0.909, 29.313], [1.684, 0.865, 25.935], [-1.582, 4.598, 26.641], [-1.587, 4.595, 28.613], [-0.0, 3.694, 29.313], [0.0, 3.781, 25.935], [3.182, 1.827, 26.641], [3.182, 1.832, 28.613], [4.756, 0.909, 29.313], [4.68, 0.865, 25.935], [1.582, 4.598, 26.641], [1.587, 4.595, 28.613], [3.182, 3.674, 29.257], [3.182, 3.674, 26.005]]}, "superlattice_after_relaxing": {"cell_A": [[6.364, 0.0, 0.0], [-3.182, 5.511, 0.0], [0.0, 0.0, 30.58]], "symbols": ["Al", "N", "Al", "N", "Al", "N", "Al", "N", "Al", "N", "Al", "N", "Al", "N", "Ga", "N", "Ga", "N", "Al", "N", "Al", "N", "Al", "N", "Ga", "N", "Al", "N", "Al", "N", "Al", "N", "Al", "N", "Al", "N", "Al", "N", "Al", "N", "Ga", "N", "Al", "N", "Ga", "N", "Al", "N", "In", "N", "Ga", "N", "Ga", "N", "Ga", "N", "Ga", "N", "Ga", "N", "Ga", "N", "Ga", "N", "Ga", "N", "Ga", "N", "Ga", "N", "Ga", "N", "Ga", "N", "Ga", "N", "Ga", "N", "Ga", "N", "In", "N", "Ga", "N", "Ga", "N", "Ga", "N", "Ga", "N", "Ga", "N", "Ga", "N", "Ga", "N"], "positions_A": [[0.001, 1.838, 1.221], [-0.001, 1.837, 3.123], [1.585, 0.917, 3.709], [1.564, 0.892, 0.664], [0.002, 1.834, 6.165], [0.003, 1.797, 8.045], [1.588, 0.917, 8.64], [1.59, 0.918, 5.594], [-1.592, 4.593, 1.242], [-1.595, 4.59, 3.135], [-0.005, 3.669, 3.713], [-0.036, 3.665, 0.667], [-1.591, 4.596, 6.165], [-1.622, 4.616, 8.045], [-0.003, 3.671, 8.645], [-0.003, 3.672, 5.601], [3.181, 1.842, 1.24], [3.182, 1.84, 3.187], [4.778, 0.923, 3.721], [4.799, 0.933, 0.644], [3.18, 1.834, 6.172], [3.179, 1.834, 8.067], [4.776, 0.92, 8.629], [4.774, 0.922, 5.604], [1.594, 4.59, 1.242], [1.594, 4.591, 3.192], [3.187, 3.676, 3.73], [3.219, 3.696, 0.614], [1.591, 4.594, 6.163], [1.622, 4.612, 8.049], [3.185, 3.675, 8.621], [3.185, 3.673, 5.611], [0.002, 1.831, 11.15], [0.0, 1.833, 13.055], [1.602, 0.907, 13.609], [1.555, 0.899, 10.537], [-1.599, 4.595, 11.134], [-1.602, 4.591, 13.025], [-0.005, 3.689, 13.601], [-0.034, 3.653, 10.595], [3.183, 1.843, 11.128], [3.183, 1.846, 13.076], [4.763, 0.913, 13.62], [4.811, 0.941, 10.517], [1.604, 4.594, 11.136], [1.602, 4.591, 13.082], [3.188, 3.677, 13.64], [3.22, 3.695, 10.503], [0.003, 1.84, 16.224], [0.0, 1.837, 18.34], [1.608, 0.909, 18.849], [1.683, 0.863, 15.482], [-0.001, 1.837, 21.414], [-0.0, 1.837, 23.387], [1.605, 0.911, 23.987], [1.599, 0.914, 20.803], [-1.582, 4.597, 16.188], [-1.587, 4.595, 18.165], [0.0, 3.694, 18.85], [-0.003, 3.781, 15.477], [-1.6, 4.588, 21.419], [-1.602, 4.586, 23.368], [0.0, 3.691, 23.987], [0.0, 3.684, 20.803], [3.181, 1.827, 16.185], [3.181, 1.832, 18.162], [4.755, 0.908, 18.846], [4.683, 0.867, 15.49], [3.182, 1.847, 21.419], [3.183, 1.85, 23.368], [4.759, 0.911, 23.99], [4.764, 0.913, 20.801], [1.581, 4.597, 16.181], [1.586, 4.594, 18.16], [3.181, 3.674, 18.793], [3.185, 3.675, 15.548], [1.599, 4.588, 21.42], [1.602, 4.587, 23.368], [3.182, 3.674, 24.028], [3.182, 3.674, 20.758], [0.001, 1.838, 26.649], [0.003, 1.839, 28.767], [1.605, 0.906, 29.285], [1.686, 0.865, 25.925], [-1.582, 4.599, 26.618], [-1.586, 4.596, 28.592], [-0.004, 3.693, 29.284], [0.0, 3.783, 25.926], [3.181, 1.827, 26.623], [3.179, 1.832, 28.602], [4.758, 0.911, 29.276], [4.679, 0.864, 25.93], [1.581, 4.597, 26.623], [1.585, 4.593, 28.602], [3.184, 3.676, 29.229], [3.181, 3.674, 26.001]]}, "run_times": ["r²SCAN+rVV10 relaxation of a strained layer in VASP, 2 runs (32 atoms): 821 to 2,400 s each on 16 vCPUs (Intel Xeon).", "r²SCAN and HSE06 levels of a strained layer in VASP, 2 runs (32 atoms): 803 to 2,507 s each on 16 vCPUs (AMD EPYC, Intel Xeon).", "r²SCAN levels of a strained layer, without and with spin–orbit coupling, in VASP, 2 runs (32 atoms): 441 to 1,528 s each on 16 vCPUs (Intel Xeon).", "r²SCAN relaxation of the superlattice in VASP, 2 runs (96 atoms): 1,851 to 2,196 s each on 60 vCPUs (AMD EPYC)."]}